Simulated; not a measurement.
{"material": "amorphous Al₇₅Sr₂₅ oxide", "nominal_atomic_percent": {"Al": 31.58, "O": 57.89, "Sr": 10.53}, "how_its_cells_were_made": "The learned potential PET-MAD-S 1.6 cooled 6 melts of about 101 atoms (starting temperature 3300 to 3900 K) at 73 to 87 K/ps, with its pressure corrected to DFT's, to 45% of their starting temperature, and then to 300 K in a few ps. VASP, in r²SCAN+rVV10 without spin, then relaxed each glass's atoms and volume at 0 K. Springs kept the hot anions from pairing. So fast a quench leaves more disorder than a real glass has, and the composition may really crystallise or unmix.", "cell": "Number 1 of 6. One cell's values scatter about the glass's.", "atoms_in_the_cell": {"Al": 32, "O": 59, "Sr": 11}, "structure": {"method": "A learned potential's quench, last relaxed in r²SCAN+rVV10 by our DFT code.", "cubic_cell_side_angstrom": 11.167, "positions_angstrom": {"Al": [[3.79, 6.83, 0.94], [1.29, 2.47, 4.44], [8.0, 4.85, 3.86], [5.82, 0.25, 5.8], [10.36, 0.38, 8.72], [0.72, 0.38, 2.34], [2.94, 9.87, 0.72], [6.0, 9.22, 0.68], [9.82, 7.12, 0.67], [6.83, 2.73, 1.38], [1.05, 10.88, 6.49], [1.86, 9.88, 8.98], [0.02, 5.3, 4.87], [5.52, 4.64, 8.78], [3.19, 9.28, 5.42], [4.06, 0.71, 8.18], [6.56, 2.78, 6.17], [10.85, 2.97, 9.08], [4.03, 6.39, 6.65], [9.01, 7.25, 3.73], [3.41, 1.57, 5.54], [2.83, 3.64, 8.03], [10.71, 5.27, 10.35], [9.88, 10.21, 4.46], [1.34, 1.06, 10.88], [4.16, 2.57, 10.7], [8.39, 9.03, 9.57], [1.72, 7.05, 10.41], [8.2, 4.39, 10.45], [0.95, 5.42, 7.68], [3.01, 6.47, 3.94], [7.18, 11.0, 3.17]], "O": [[0.73, 2.0, 2.9], [10.47, 10.9, 5.96], [9.67, 5.56, 3.99], [2.22, 8.23, 9.21], [3.25, 8.23, 3.93], [0.05, 0.54, 0.75], [0.5, 1.38, 9.41], [9.68, 7.79, 2.23], [5.35, 6.07, 7.75], [8.75, 0.18, 3.77], [7.59, 3.95, 5.33], [3.01, 2.71, 4.18], [6.32, 3.46, 7.74], [4.02, 3.84, 9.37], [5.22, 2.0, 5.26], [5.32, 7.63, 1.07], [0.53, 6.22, 9.16], [8.19, 8.08, 8.11], [9.51, 8.41, 10.74], [6.81, 9.35, 10.31], [5.44, 11.0, 7.5], [2.71, 5.33, 7.29], [0.33, 6.53, 0.41], [11.0, 5.99, 6.48], [3.49, 2.19, 7.26], [1.57, 1.21, 5.66], [0.2, 3.7, 10.7], [9.53, 4.39, 9.13], [3.56, 5.83, 2.39], [4.71, 1.26, 9.69], [1.48, 9.35, 5.75], [7.28, 3.97, 2.55], [5.08, 2.98, 0.99], [7.1, 9.64, 2.02], [9.01, 10.71, 9.44], [9.69, 1.9, 8.1], [7.32, 1.22, 6.35], [9.18, 5.57, 0.18], [4.05, 8.15, 6.49], [7.41, 6.53, 3.92], [2.52, 8.16, 0.79], [7.78, 2.81, 11.06], [4.2, 5.8, 5.02], [2.16, 10.66, 10.52], [0.31, 10.26, 8.18], [1.31, 6.08, 3.99], [6.25, 10.36, 4.48], [0.18, 3.61, 5.08], [1.04, 3.68, 8.09], [6.84, 5.17, 9.75], [2.24, 10.68, 2.12], [2.68, 10.85, 7.78], [9.48, 8.52, 4.82], [10.97, 10.29, 3.11], [4.61, 10.27, 0.85], [2.6, 2.16, 0.26], [2.96, 5.88, 10.89], [6.65, 1.22, 2.25], [3.87, 10.99, 5.25]], "Sr": [[7.2, 1.24, 8.94], [9.29, 10.38, 1.04], [1.64, 4.2, 1.35], [4.19, 0.91, 2.46], [9.5, 1.92, 5.61], [8.02, 5.66, 7.48], [10.47, 8.35, 7.03], [4.95, 4.08, 3.49], [1.0, 8.32, 2.81], [5.71, 8.13, 3.57], [5.57, 8.58, 8.33]]}}, "density": {"method": "The volume that VASP's r²SCAN+rVV10 gave after the learned potential's quench.", "known_error": "It was 4% from the measured density (root mean square) in 45 oxide glasses and dense films.", "g_per_cm3": 3.3}, "thermal_conductivity": {"method": "Calculated by the harmonic theory of Allen and Feldman, in r²SCAN+rVV10 without spin, by our plane-wave PAW DFT code. That relaxed the cell's atoms again at its volume, to 0.003 eV/Å, and found its force constants by perturbation theory, at 500 eV and Γ. They were interpolated to 4×4×4 wavevectors, with the long-ranged forces of the Born charges. A mode's diffusivity sums its couplings to the others by the heat flux, and we gave that sum's delta function a Gaussian's standard deviation of 1.3 meV, which is four spacings of the lower half of the modes. The modes have Bose–Einstein statistics, and the structure is frozen at every temperature. Anharmonicity, the long free paths of sound waves, any electrons' heat and a film's interfaces are left out.", "known_error": "It usually reads low, and it failed its check on films. For about 55 bulk oxide glasses at room temperature, it gave a median 0.8 of the measured value, and 0.65 to 1.1 for eight in ten. About a quarter of those were measured as diffusivities, which we multiplied by our own heat capacities. For 19 oxide and nitride films the median was 0.8 too, but that range was 0.5 to 1.6, and it predicted the changes between one laboratory's films no better than assuming none. In–Zn and In–Ga–Zn oxides read 0.45 to 0.75, and no oxide of Hf or Zr could be checked. Other temperatures are nearly unchecked, and the cold values can be much lower still, as Si₃N₄'s was at 100 K.", "at_300_k_w_per_m_k": 0.903, "along_x_y_and_z_at_300_k_w_per_m_k": [0.927, 0.943, 0.839], "by_temperature_w_per_m_k": {"100 K": 0.415, "150 K": 0.601, "200 K": 0.735, "250 K": 0.832, "300 K": 0.903, "400 K": 0.994, "500 K": 1.05, "600 K": 1.08}}, "dielectric_response": {"method": "Perturbation theory in r²SCAN+rVV10 by our DFT code, on a shifted 2×2×2 mesh, with the ions' part from the harmonic modes at Γ. One soft mode can dominate that part in a cell.", "known_error": "These weren't themselves checked against measurements. In 356 oxide cells both constants were a median 2% above those of a method in VASP, whose static constant erred by about 25% against measured oxides. That one was 1.6 to 1.8 times too high for five of nine films with much La or Zr, and only 0.4 to 0.6 of the four highest measured constants, those of Nb₂O₅, SrTa₂O₆, LaLuO₃ and a bismuth borate.", "electronic_dielectric_constant": 2.71, "static_dielectric_constant": 8.27, "mean_born_charges_e": {"Al": 2.53, "O": -1.82, "Sr": 2.41}}, "run_times": ["r²SCAN+rVV10 relaxation, perturbation theory with a field and Allen–Feldman sums in our DFT code (102 atoms): 431 s on 16 vCPUs (AMD EPYC)."]}